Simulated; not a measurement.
{"formula": "BaMoO4", "space_group": "I4_1/a", "property": "relaxed structure and ground state", "method": {"name": "r²SCAN0", "program": "dft", "in_general": "The crystal is relaxed with density functional theory in a plane-wave PAW code, using r²SCAN0, a hybrid of r²SCAN with a quarter of exact exchange, with spin. DFT starts from a learned potential's guess (PET-MAD or PET-OMat) where that lies near the starting structure, and from the starting structure too where the guess goes far. A few collinear magnetic orders are tried wherever a moment survives, and the relaxation keeps the starting symmetry unless such an order lowers it. All this is at 0 K, for perfectly ordered crystals, without zero-point energy, spin–orbit coupling, a Hubbard U or long-range dispersion forces. Here r²SCAN relaxes each crystal first and searches its magnetic orders. r²SCAN0 then relaxes it again on a coarser k-mesh, and its energy is corrected to the usual mesh by the change that r²SCAN shows between the two. In HSE06, where we tested it, that leaves an error of about 2 meV per atom in an insulator, and up to 20 in a metal. Where both functionals give a crystal no moments and a gap of over 0.15 eV, and r²SCAN shows that the coarser mesh displaces its structure, that is corrected in the same way."}, "values": {"volume_Å3_per_atom": 16.55, "density_g_per_cm3": 4.97, "formation_energy_eV_per_atom": -2.715, "band_gap_eV": 6.86, "least_direct_gap_eV": 6.86, "magnetic_order": "none"}, "structure": {"origin_choice": 2, "cell": {"a": 5.595, "c": 12.685}, "sites": [["Ba", "4a", 0, 0.25, 0.125], ["Mo", "4b", 0, 0.25, 0.625], ["O", "16f", 0.1195, 0.019, 0.7021]], "relaxed_in": "r²SCAN0", "starting_structure": "a measured one from the Crystallography Open Database", "before_relaxation": {"space_group": "I4_1/a", "origin_choice": 2, "cell": {"a": 5.585, "c": 12.829}, "sites": [["Ba", "4a", 0, 0.25, 0.125], ["Mo", "4b", 0, 0.25, 0.625], ["O", "16f", 0.1146, 0.0217, 0.7]]}}, "measured": ["Measured at 298 K: a = 5.585 Å and c = 12.829 Å (Nogueira et al., Journal of Applied Crystallography, 2013; COD 2300459). The relaxed volume is 0.8% smaller. In the measured cell, the relaxed fractional coordinates put every atom within 0.05 Å of its measured place."], "notes_on_the_results": {"notes": ["Relaxed BaMoO₄: space group I4_1/a, 12 atoms in the primitive cell, 16.55 Å³ per atom, 4.97 g/cm³", "Neighbours: Ba has 8 O (4 at 2.74 and 4 at 2.78 Å) [BaO₈ triangular dodecahedron]. Mo has 4 O at 1.75 Å [MoO₄ tetrahedron]. O has 1 Mo at 1.75 Å and 2 Ba at 2.74 and 2.78 Å. The shortest Ba–Mo distance is 3.96 Å.", "Formation energy: −2.715 eV per atom, from bcc Ba (space group Im-3m), bcc Mo (space group Im-3m) and O₂ molecules.", "Magnetism: no moments.", "r²SCAN had relaxed the crystal to 16.76 Å³ per atom.", "Band gap (r²SCAN0): 6.86 eV, direct, at Γ. On this structure r²SCAN's gap is 4.69 eV, and direct."]}, "run_times": {"this_calculation": ["r²SCAN single point, 4 runs (12 atoms): from 2 s (16 k-points) to 42 s (4×4×4 k-mesh, spin-polarised) on 4 vCPUs (Intel Xeon), summing to 74 s.", "r²SCAN relaxation (12 atoms, 4×4×4 k-mesh, 5 steps): 18 s on 4 vCPUs (Intel Xeon).", "r²SCAN0 relaxation (12 atoms, 16 k-points, 5 steps): 40 s on 16 vCPUs (Intel Xeon).", "r²SCAN single point with band energies, 2 runs (12 atoms, 4×4×4 k-mesh): 4 s (bands at 3 k-points) and 8 s (bands at 44 k-points) on 4 vCPUs (Intel Xeon).", "r²SCAN0 single point with band energies (12 atoms, 32 k-points, bands at 2 k-points): 27 s on 16 vCPUs (Intel Xeon).", "Together these used 25 vCPU-minutes."]}}